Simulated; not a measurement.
{"formula": "CuMg2AlSe4", "space_group": "I-42m", "property": "point defect", "of": {"defect": "Mg on Al's site"}, "method": {"name": "HSE06 supercell at one k-point, with the atoms held where r²SCAN left them after a search in PBEsol, and corrected for its size", "program": "VASP 6.6.1, with our DFT code for the band gap and the permittivities, and pydefect 0.10.1 for the correction", "known_error": "This sort of defect wasn't checked systematically, but donors' levels deeper than 0.1 eV were 0.3 eV from measured ones on average, and anion vacancies' 0.5 eV; it binds localised holes less deeply than our study in r²SCAN, by up to 2 eV in the widest gaps."}, "notes": ["Charges from +1 to −1 were calculated, in a supercell of 48 atoms whose images lie 10.8 Å apart. There, at one mean-value k-point, away from Γ, VASP relaxed nine defect structures with PBEsol, and then, with r²SCAN, the best at each charge that the defect held. A relaxation stops, often at its first step in the second functional, once it is predicted to gain under 4 meV more in the first or 8 meV in the second, and that gain is counted. One that runs out of steps may have up to 50 meV left. The size correction (after Kumagai and Oba) uses a static permittivity of 7.5 to 7.7 by axis.", "Only the nearest neighbours are listed, so longer bonds may be left out.", "The remaining notes are on the crystal's structure and ground state.", "r²SCAN puts Cu's and Ag's filled d levels too high, so such a compound's gap is typically 0.6 to 1.1 eV too narrow, and can close."], "caution": "Some of these results are doubtful; see the notes after them.", "values": {"host_band_gap_eV": 2.72, "stable_charges": [0, -1], "further_charges_may_be_stable": true, "transition_levels": [{"charges": "0/-1", "above_valence_band_eV": 0.45, "below_conduction_band_eV": 2.27}]}, "structure": {"cell": {"a": 5.767, "c": 11.493}, "sites": [["Cu", "2a", 0, 0, 0], ["Mg", "4d", 0, 0.5, 0.25], ["Al", "2b", 0, 0, 0.5], ["Se", "8i", 0.2457, 0.2457, 0.3844]], "relaxed_in": "r²SCAN", "starting_structure": "a calculated one from the Alexandria database"}, "ground_state": {"method": "r²SCAN", "program": "our DFT code", "energy_above_hull_meV_per_atom": 18, "magnetic_order": "none"}, "notes_on_the_results": {"notes": ["VASP then ran HSE06 on three of the defect's structures and on the perfect cell, with the atoms held. Those are the states that were stable in r²SCAN or might become so, and the hybrid hasn't tested any other charge. The valence-band top is the perfect cell's highest level, moved by r²SCAN's step from its k-point to the true top, and the gap of 2.7 eV is HSE06's by our DFT code.", "As the Fermi level rises through the gap, the defect's charge goes from 0 to −1. (0/−1) lies 0.45 eV above the valence-band top and 2.27 eV below the conduction-band bottom. No positive state was found to be stable in the gap (but no starting structure put a second hole into the first one's distortion).", "Counting from the valence-band top, the study from r²SCAN's energies, in the same gap, has (0/−1) at 0.63 eV. That study's energy at a charge of 0 isn't plain r²SCAN's, whose self-interaction tends to spread a carrier. The trapped hole's energy is taken from its orbital, as calculated in the same structure without that carrier.", "At a charge of −1, it has 4 Se at 2.54 Å, where Al had 4 Se at 2.40 Å. At a charge of 0, with one unpaired electron and 69% of the atoms' spin on two Cu and two Se, it has 4 Se at 2.52 to 2.58 Å, where Al had 4 Se at 2.40 Å.", "With self-interaction taken out, the study in r²SCAN traps a hole 0.63 eV from the valence-band top, at a charge of 0. Methods can differ by half an eV or more on such a carrier, even on one structure.", "HSE06 often makes so wide a gap too narrow, by a few tenths of an eV or, in the widest, by over 2 eV, so levels may lie further from one edge or both than is given, and one just inside the true gap may be missed."]}, "run_times": {"this_property": ["Our DFT code, r²SCAN single point (8 atoms, 75 k-points): 10 s on 4 vCPUs (AMD EPYC).", "Our DFT code, HSE06 single point with band energies (8 atoms, 75 k-points, bands at 2 k-points): 40 s on 16 vCPUs (AMD EPYC).", "Our DFT code, r²SCAN single point with band energies (8 atoms, 5×5×5 k-mesh, bands at 4 k-points): 11 s on 4 vCPUs (AMD EPYC).", "Our DFT code, r²SCAN DFPT Γ-point phonons, permittivity and Born charges with their ground state (8 atoms, 75 k-points, further k-points of its own for the field's response): 34 s on 16 vCPUs (AMD EPYC).", "pydefect, finite-size charge corrections, 17 runs: 2 to 3 s each on 4 vCPUs, summing to 48 s.", "Its runs, timed or not, include those on the perfect crystal, and the semilocal search for the defect's structures."]}}